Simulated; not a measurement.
{"formula": "LiB2N2H11", "space_group": "P2_1/c", "property": "band gap under pressure", "method": {"name": "r²SCAN+rVV10, from cells of slightly less and more volume with the shape and atoms relaxed, at 0 K", "program": "dft", "known_error": "In our tests of r²SCAN on nine mostly stiff crystals without moments, the gap's dE/d ln V was on average 1.0 eV from the measured one and its dE/dP 7 meV per GPa, though a soft crystal's error per GPa can be many times that."}, "notes": ["Its molecules, chains or layers are only weakly bound to one another, so the modulus, and any slope per GPa, is rough.", "The remaining notes are on the crystal's structure and ground state.", "The gap in r²SCAN+rVV10 is typically 20 to 30% too narrow, by our tests."], "structure": {"cell": {"a": 6.765, "b": 14.346, "c": 5.021, "beta": 99.48}, "sites": [["Li", "4e", 0.0903, 0.0828, 0.1999], ["B", "4e", 0.0611, 0.587, 0.7746], ["B", "4e", 0.4291, 0.1445, 0.0994], ["N", "4e", 0.0038, 0.6516, 0.9945], ["N", "4e", 0.4554, 0.1237, 0.7967], ["H", "4e", 0.0828, 0.2055, 0.5883], ["H", "4e", 0.0827, 0.0367, 0.821], ["H", "4e", 0.1185, 0.6282, 0.5842], ["H", "4e", 0.129, 0.6834, 0.0942], ["H", "4e", 0.1971, 0.5344, 0.8751], ["H", "4e", 0.2746, 0.1891, 0.0933], ["H", "4e", 0.344, 0.0818, 0.7011], ["H", "4e", 0.4105, 0.5925, 0.7158], ["H", "4e", 0.419, 0.0707, 0.2159], ["H", "4e", 0.4278, 0.6893, 0.2921], ["H", "4e", 0.4528, 0.1842, 0.6884]], "relaxed_in": "r²SCAN+rVV10", "starting_structure": "a calculated one from the Materials Project"}, "values": {"gap_slope_with_pressure_meV_per_GPa": 200, "gap_slope_with_log_volume_eV": -2.92, "least_direct_gap_slope_with_log_volume_eV": -2.31, "hydrostatic_bulk_modulus_GPa": 14.6}, "ground_state": {"method": "r²SCAN+rVV10", "program": "dft", "energy_above_hull_meV_per_atom": 42, "band_gap_eV": 5.33, "magnetic_order": "none"}, "notes_on_the_results": {"notes": ["With 2% less and more volume (steps of 0.02 in ln V), and the shape and atoms relaxed, the pressure changes by +0.31 and −0.27 GPa, which is a bulk modulus of 14.6 GPa. Each 1% of volume changes a by 0.22%, b by 0.46% and c by 0.27%, and the angles too.", "The r²SCAN+rVV10 gap changes by +59 meV when squeezed and by −58 meV when stretched, so dE/d ln V is −2.92 eV and dE/dP is 200.4 meV per GPa.", "The least direct gap changes by +47 meV when squeezed and by −45 meV when stretched, so its dE/d ln V is −2.31 eV and its dE/dP is 158.5 meV per GPa."]}, "run_times": {"this_property": ["r²SCAN+rVV10 relaxation in a fixed cell, 9 runs (64 atoms, 80 k-points): from 18 s (1 step) to 46 s (7 steps) on 16 vCPUs (AMD EPYC), summing to 4.8 min.", "r²SCAN+rVV10 single point with band energies, 3 runs (64 atoms, 20 k-points, bands at 33 k-points): 10 to 12 s each on 16 vCPUs (AMD EPYC), summing to 33 s.", "Together these used 86 vCPU-minutes."]}}